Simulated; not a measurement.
{"formula": "Cu2ZnGeS4", "space_group": "Pmn2_1", "property": "doping limits", "method": {"name": "r²SCAN supercells of the charged native defects, at one k-point, corrected for their size, and set against HSE06's band edges", "program": "VASP 6.6.1, with our DFT code for the band edges and the permittivity, and pydefect 0.10.1 for the correction", "known_error": "Where two crystals' limits differed by 0.75 eV or more, the one with the lower value had reached the higher measured carrier density in 26 of 26 p-type pairs, mostly against three oxides, and 36 of 47 n-type ones, and in wide gaps the limits can be too hopeful by 0.7 eV or more."}, "notes": ["The limits are from vacancies of Cu, Zn, Ge and S; interstitial Cu, Zn, Ge and S; the antisites S on Cu, S on Zn, S on Ge, Cu on S, Zn on S, Zn on Cu, Ge on Cu, Ge on Zn, Cu on Zn, Cu on Ge, Zn on Ge and Ge on S. Net charges are in brackets, with any spin. With its electrons paired, each is taken at its usual charges, or, if it has none, at growing charges of both signs, up to one that is too great for it, and beyond 4 only as far as its ions' full charges lead. Unpaired electrons are tried where one of those states has a level for them. A listed state needn't be the defect's stable one anywhere in the gap, and at a high charge may include carriers that the host traps beside it. The supercell has 64 atoms, and its images lie 11.6 Å apart. There, at one mean-value k-point, away from Γ, VASP relaxed 102 defect structures with PBEsol, and then, with r²SCAN, each defect's best at each charge that it held. A relaxation stops, often at its first step in the second functional, once it is predicted to gain under 4 meV more in the first or 8 meV in the second, and that gain is counted. One that runs out of steps may have up to 50 meV left. The size correction (after Kumagai and Oba) uses a static permittivity of 9.3 to 10.2 by axis.", "A limit is the Fermi level at which the first of these native defects costs nothing, and says nothing of whether a dopant dissolves or is shallow.", "The remaining notes are on the crystal's structure and ground state.", "A real form can lie above another if it is made at high pressure or temperature. DFT can also misrank two forms, as r²SCAN puts rutile above anatase, and hcp Co above bcc.", "r²SCAN puts Cu's and Ag's filled d levels too high, so such a compound's gap is typically 0.6 to 1.1 eV too narrow, and can close."], "caution": "The crystal's structure or ground state is in some doubt; see the notes after the results.", "structure": {"cell": {"a": 7.414, "b": 6.482, "c": 6.17}, "sites": [["Cu", "4b", 0.2492, 0.17, 0], ["Zn", "2a", 0, 0.3437, 0.4924], ["Ge", "2a", 0, 0.6672, 0.9924], ["S", "2a", 0, 0.341, 0.8723], ["S", "2a", 0, 0.678, 0.3571], ["S", "4b", 0.2441, 0.8379, 0.8686]], "relaxed_in": "r²SCAN", "starting_structure": "a calculated one from the Materials Project"}, "values": {"host_band_gap_eV": 1.77, "p_type_limit_above_valence_band_eV": 0.19, "n_type_limit_below_conduction_band_eV": 0.91, "growth_for_these_limits": "the best for each doping"}, "ground_state": {"method": "r²SCAN", "program": "our DFT code", "energy_above_hull_meV_per_atom": 6, "magnetic_order": "none"}, "notes_on_the_results": {"notes": ["Aligned by the mean electrostatic potential, HSE06's valence-band top lies 0.67 eV below r²SCAN's, and its conduction-band bottom 0.17 eV above r²SCAN's, whose gap is 0.93 eV with the supercell's settings. The chemical potentials are bounded by the crystal's competing phases, calculated in our DFT code with r²SCAN at 0 K. Any lower form of its own formula is ignored.", "p-type limit: 0.19 eV, counted from the valence-band top into the gap. With the Fermi level there, Zn on Cu (+) costs nothing. By HSE06's edges that is too near the edge to tell whether p-type doping is hindered. This is in the growth that favours p-type doping most, with chemical potentials, counted from the elements at 0 K, of −0.36 eV for Cu, −1.37 eV for Zn, −0.03 eV for Ge and −0.59 eV for S, in equilibrium with solid GeS₂ from the Materials Project, solid ZnS from the Materials Project and solid Cu₅Ge₂S₇ (structure by analogy). The limit depends on how stable solid Cu₅Ge₂S₇ really is, for which only a predicted structure was used.", "In that growth, with the Fermi level at the valence-band top, the formation energies, in the order in which the donors would pin it, are −0.19 eV for Zn on Cu (+), 0.17 eV for Ge on Zn (2+), 1.24 eV for Ge on Cu (3+), 0.50 eV for Ge on Zn (+, spin 1/2), 1.68 eV for interstitial Ge (2+), 1.83 eV for interstitial Zn (2+), 1.07 eV for interstitial Cu (+), 1.07 eV for Ge on Cu (+), 2.56 eV for Zn on S (2+), 2.02 eV for Cu on S (+), 2.64 eV for interstitial Zn (+, spin 1/2), 2.75 eV for S on Cu (+), 2.84 eV for Zn on S (+, spin 1/2) and 2.96 eV for interstitial Ge (+, spin 1/2). Where a defect costs more at a greater charge, by these energies it never takes that charge with the Fermi level in the gap. Zn on Cu (+) has 4 S at 2.34 Å, where Cu had 4 S at 2.28 to 2.30 Å.", "n-type limit: 0.91 eV, counted from the conduction-band bottom into the gap. With the Fermi level there, Cu on Zn (−) costs nothing. This is in the growth that favours n-type doping most, with chemical potentials, counted from the elements at 0 K, of −0.35 eV for Cu, −1.36 eV for Zn, 0.00 eV for Ge and −0.60 eV for S, in equilibrium with elemental Ge, solid GeS₂ from the Materials Project and solid ZnS from the Materials Project.", "In that growth, with the Fermi level at the conduction-band bottom, the formation energies, in the order in which the acceptors would pin it, are −0.91 eV for Cu on Zn (−), −0.77 eV for the Cu vacancy (−), −1.02 eV for the Zn vacancy (2−), −0.44 eV for Zn on Ge (2−), 0.22 eV for Cu on Ge (2−, spin 1/2), 0.47 eV for Cu on Ge (3−), 2.14 eV for the Ge vacancy (4−), 1.74 eV for the Ge vacancy (3−, spin 1/2), 1.45 eV for the S vacancy (2−), 3.40 eV for Zn on S (4−), 1.71 eV for Ge on S (2−), 0.86 eV for Zn on Ge (−, spin 1/2), 2.67 eV for Cu on S (3−), 2.96 eV for Zn on S (2−), 3.04 eV for interstitial S (2−), 1.53 eV for the S vacancy (−, spin 1/2), 3.25 eV for Cu on S (2−, spin 1/2), 1.71 eV for Ge on S (−, spin 1/2), 2.61 eV for Cu on S (−) and 2.90 eV for interstitial S (−, spin 1/2). Where a defect costs more at a greater charge, by these energies it never takes that charge with the Fermi level in the gap. Cu on Zn (−) has 4 S at 2.27 to 2.31 Å, where Zn had 4 S at 2.32 to 2.36 Å.", "The S vacancy (2+), the S vacancy (+), interstitial Ge (4+), interstitial Ge (3+), S on Cu (3+), S on Cu (2+), S on Zn (4+), S on Zn (2+), S on Zn (3+), S on Zn (+), S on Ge (2+), S on Ge (+), Cu on S (3+), Cu on S (2+), Zn on S (4+), Zn on S (3+) and Ge on Cu (2+) are left out, since each doesn't hold that charge here, and takes electrons from the valence band or from distant atoms. Whether a defect holds a charge was tested only in PBEsol or r²SCAN, so a state that is left out might be held with the Fermi level between r²SCAN's band edge and HSE06's. The p-type limit lies beyond r²SCAN's own band edge, so such a state could pin the Fermi level sooner. A hole or an electron in a wide orbital that is made of a band's own states is taken to move with that band's edge from r²SCAN to HSE06. The formation energies above include that change, which is 0.17 eV for interstitial Ge (+, spin 1/2), 0.67 eV for Cu on S (2−, spin 1/2) and 0.67 eV for Zn on Ge (−, spin 1/2).", "The remaining notes are on the crystal's structure and ground state.", "The crystal lies 6 meV per atom above another structure of this formula, one from our own calculations in space group I-4."]}, "run_times": {"this_property": ["Our DFT code, r²SCAN single point (16 atoms, 36 k-points): 16 s on 4 vCPUs (AMD EPYC).", "Our DFT code, HSE06 single point with band energies (16 atoms, 54 k-points, bands at 1 k-point): 2.0 min on 16 vCPUs (AMD EPYC).", "Our DFT code, r²SCAN single point with band energies (16 atoms, 64 k-points, bands at 4 k-points): 22 s on 4 vCPUs (AMD EPYC).", "Our DFT code, r²SCAN DFPT Γ-point phonons, permittivity and Born charges with their ground state (16 atoms, 96 k-points, 294-point k-mesh for the density and further k-points of its own for the field's response): 3.4 min on 16 vCPUs (AMD EPYC).", "pydefect, finite-size charge corrections, 136 runs: 2 to 4 s each on 4 vCPUs, summing to 4.7 min.", "Its runs, timed or not, include those on the perfect crystal, and any on an element, but not those behind its hull of competing phases."]}}